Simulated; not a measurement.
{"formula": "Cd7ZnTe8", "space_group": "F-43m", "property": "a calculation that gave no result", "of": {"calculation": "full electron–phonon transport", "settings": {"carriers": "electrons"}}, "method": {"name": "An attempt at the Boltzmann equation with all phonons and electron–phonon matrix elements in PBEsol at the structure given", "program": "ABINIT 10.8.3, and our DFT code for HSE06's bands"}, "notes": ["The remaining notes are on the crystal's structure and ground state.", "Without spin–orbit coupling, a narrow gap in r²SCAN+rVV10 of a compound of Sb, Te, Hg or Tl can be too wide as well as too narrow.", "With spin–orbit coupling a gap in r²SCAN+rVV10 is usually too narrow, so it needn't be nearer the real one than the gap without."], "caution": "The crystal's structure or ground state is in some doubt; see the notes after the results.", "structure": {"cell": {"a": 12.924}, "sites": [["Cd", "4a", 0, 0, 0], ["Cd", "24g", 0.0015, 0.25, 0.25], ["Zn", "4b", 0.5, 0.5, 0.5], ["Te", "16e", 0.3804, 0.3804, 0.3804], ["Te", "16e", 0.8749, 0.8749, 0.8749]], "relaxed_in": "r²SCAN+rVV10", "starting_structure": "an ordered model of a disordered alloy, made by putting other elements into a structure from the Materials Project or the Crystallography Open Database and relaxing it with the learned potential PET-OMat"}, "ground_state": {"method": "r²SCAN+rVV10", "program": "our DFT code", "energy_above_hull_meV_per_atom": 7, "magnetic_order": "none"}, "notes_on_the_results": {"notes": ["It was stopped before it finished.", "The remaining notes are on the crystal's structure and ground state.", "The ground state's band edges weren't searched for again with spin–orbit coupling, so its gap with that may be too wide."]}, "run_times": {"this_calculation": ["ABINIT, PBEsol search for band valleys with its ground state (16 atoms, bands with spin–orbit coupling): 5.6 h on 32 vCPUs (AMD EPYC).", "ABINIT, PBEsol DFPT electron–phonon coupling with its ground state and iterative Boltzmann mobilities, unfinished (16 atoms, 2×2×2 q-mesh, bands with spin–orbit coupling): 20 h on 60 vCPUs (AMD EPYC)."]}}